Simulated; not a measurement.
{"formula": "Ca2LaMoO6", "space_group": "P2_1/c", "property": "relaxed structure and formation energy", "method": {"name": "r²SCAN+U (U = 2.7 eV on Mo)", "program": "dft", "known_error": "On oxides and halides with a U in our tests, it missed measured formation enthalpies by 0.03 eV per atom and volumes by 1% on average. Its competing phases and elements may have used one too. Put on one zero, their energies agreed within 0.13 meV per atom in nine of ten, but about one magnetic run in fifty ended in another state."}, "notes": ["A learned potential took the relaxation's first steps, and DFT finished it. No distortion of lower symmetry was looked for, except any that an order of spins or orbitals brings, so the crystal may be unstable against one.", "The hull is built from a list of measured and predicted phases of these elements, in the same method. Most of those were relaxed by a learned potential and then loosely by DFT, which in a few left the potential's cell as it was.", "The energies of the metals with a U, and of O₂, F₂ and Cl₂, each have a shift that is fitted to measured formation enthalpies.", "A label such as O1 counts that element's sites, in the structure's order.", "The formation energy is relative to fcc Ca, double hcp La, Mo's fitted energy and O₂'s fitted energy.", "Our list of phases has no other structure of this formula, so none was compared.", "The gap in r²SCAN+U may be too narrow, but a U on Mo or W can also open a gap in a crystal that is really a metal.", "r²SCAN+U can choose the wrong magnetic order, or give one to a crystal that really has none.", "A U can give moments to a compound with one d electron that really has none, as it does the metal SrVO₃, and VO₂, whose ions really pair."], "caution": "Some of these results are doubtful; see the notes after them.", "values": {"formation_energy_eV_per_atom": -2.986, "energy_above_hull_meV_per_atom": 85, "band_gap_eV": 0.97, "gap_is_direct": false, "least_direct_gap_eV": 1.26, "density_g_per_cm3": 4.95, "volume_Å3_per_atom": 13.79, "magnetic_order": "ferromagnetic", "kind_of_order_is_decided_in_this_method": false, "net_moment_μB_per_formula_unit": 1.0, "dimensions_of_bonding": 3, "is_polar": false, "nearest_neighbours_Å": {"Mo–O": 1.91, "Ca–O": 2.3, "La–O": 2.39}, "neighbours": {"Ca": "8 O at 2.30 to 3.18 Å [1 more O at 3.53 Å]", "La": "6 O (2 at 2.39, 2 at 2.40 and 2 at 2.41 Å) [LaO₆ octahedron, angles 80 to 100°]", "Mo": "6 O (2 at 1.91, 2 at 2.03 and 2 at 2.04 Å) [MoO₆ octahedron]", "O1": "1 Mo at 1.91 Å, 3 Ca (1 at 2.34, 1 at 2.71 and 1 at 2.94 Å) and 1 La at 2.39 Å", "O2": "1 Mo at 2.04 Å, 3 Ca (1 at 2.35, 1 at 2.60 and 1 at 3.18 Å) and 1 La at 2.40 Å", "O3": "1 Mo at 2.03 Å, 2 Ca at 2.30 and 2.36 Å and 1 La at 2.41 Å"}, "shortest_distances_of_other_pairs_Å": {"Ca–La": 3.32, "Ca–Mo": 3.39, "Ca–Ca": 3.96}, "lowest_mixture_of_other_formulas": [{"formula": "Ca3MoO6", "space_group": "R-3", "share_of_atoms": 0.5, "formation_energy_eV_per_atom": -2.917, "structure_is_from": "Alexandria"}, {"formula": "La5Mo2O12", "space_group": "C2", "share_of_atoms": 0.317, "formation_energy_eV_per_atom": -3.273, "structure_is_by_analogy": true}, {"formula": "CaO", "space_group": "Fm-3m", "share_of_atoms": 0.1, "formation_energy_eV_per_atom": -3.293, "structure_is_from": "the Materials Project"}, {"formula": "LaMoO3", "space_group": "Pnma", "share_of_atoms": 0.083, "formation_energy_eV_per_atom": -2.956, "structure_is_by_analogy": true}], "energy_above_that_mixture_meV_per_atom": 85}, "structure": {"cell": {"a": 5.608, "b": 5.981, "c": 9.964, "beta": 124.37}, "sites": [["Ca", "4e", 0.2283, 0.0523, 0.7379], ["La", "2a", 0, 0, 0], ["Mo", "2d", 0.5, 0, 0.5], ["O", "4e", 0.1694, 0.1598, 0.4566], ["O", "4e", 0.2492, 0.7197, 0.4149], ["O", "4e", 0.3999, 0.0769, 0.2755]], "relaxed_in": "r²SCAN+U (U = 2.7 eV on Mo)", "before_relaxation": {"source": "a guess, made by putting other elements into a known structure and scaling its cell", "space_group": "P2_1/c", "cell": {"a": 5.846, "b": 5.835, "c": 10.16, "beta": 124.91}, "sites": [["Ca", "4e", 0.2454, 0.0236, 0.748], ["La", "2a", 0, 0, 0], ["Mo", "2d", 0.5, 0, 0.5], ["O", "4e", 0.1907, 0.2146, 0.4694], ["O", "4e", 0.2652, 0.7308, 0.4709], ["O", "4e", 0.3113, 0.0103, 0.2539]]}}, "notes_on_the_results": {"notes": ["Another state ties with parallel spins, which are shown by convention.", "The crystal's relaxation moved far from the starting structure.", "Through its 8 O, Ca shares faces with 1 La and 1 Mo, edges with 4 Ca, 2 La and 2 Mo, and corners with 6 Ca, 1 La and 1 Mo. Through its 6 O, La shares faces with 2 Ca, edges with 4 Ca, and corners with 2 Ca and 6 Mo. Through its 6 O, Mo shares faces with 2 Ca, edges with 4 Ca, and corners with 2 Ca and 6 La.", "Without a learned potential's first steps, DFT ends in a similar structure, which isn't clearly lower.", "The magnetic order is undecided, since the lowest states are too close to rank with confidence.", "The gap depends on the order: in r²SCAN+U and on the same k-points, another state, with opposed spins and no net moment, has a gap that is 0.37 eV wider.", "Occupations of the d shells' natural orbitals, out of 1 for each spin, with U = 2.7 eV on Mo: Mo, majority 0.98, 0.41, 0.38, 0.33, 0.32 and minority 0.39, 0.38, 0.28, 0.27, 0.22.", "The electrons with a U may settle in several states, and this is the lowest that a search found in this cell.", "The band gap is indirect, from the zone-boundary point k = (0.5, 0, −1) to Γ. Both edges of the gap belong to the majority spin. The least direct gap within one spin lies at a point near k = (0.02, 0, 0.34). Here k is in the reciprocal axes of the conventional cell."]}, "run_times": {"relaxation_and_ground_state": ["The learned potential PET-MAD, first guess at the structure, which DFT may not use (20 atoms): 15 s on 4 vCPUs (AMD EPYC).", "r²SCAN+U single point, 19 runs (20 atoms): from 14 s (24 k-points, light settings) to 59 s (36 k-points, spin-polarised) on 4 vCPUs (AMD EPYC), summing to 9.2 min.", "r²SCAN+U single point, 22 runs (spin-polarised): from 10 s (40 atoms, 12 k-points, light settings) to 3.6 min (80 atoms, 48 k-points) on 16 vCPUs (AMD EPYC), summing to 13 min.", "r²SCAN+U search for the lowest filling of the orbitals, 4 runs (20 atoms, spin-polarised, light settings): from 19 s to 5.4 min (both of those: 12 k-points) on 4 vCPUs (AMD EPYC), summing to 9.2 min.", "r²SCAN+U relaxation, 3 runs (20 atoms, spin-polarised): from 26 s (24 k-points, 9 steps) to 37 s (36 k-points, 12 steps) on 16 vCPUs (AMD EPYC), summing to 91 s.", "r²SCAN+U single point with band energies, 3 runs (20 atoms, 160 k-points, spin-polarised): from 20 s (bands at 10 k-points) to 48 s (bands at 160 k-points) on 16 vCPUs (AMD EPYC), summing to 91 s.", "Together these used 5.5 vCPU-hours."]}}